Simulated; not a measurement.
{"formula": "LaCo6Ge6", "space_group": "P6/mmm", "property": "plasma frequency and Fermi velocity", "method": {"name": "r²SCAN", "program": "The DFT code and BoltzTraP2 26.3.1", "known_error": "In our tests on 28 metals, its plasma frequencies missed the measured ones by 13% in the median and were mostly too high, most of all in the magnets Fe and FeSn, at 1.7 and 2.6 times the measured."}, "notes": ["BoltzTraP2 interpolated the bands from 207 irreducible k-points. The sums over the Fermi surface are at 300 K, without spin–orbit coupling, averaged over magnetic domains. The plasma frequency is Drude's, unscreened. All electrons are taken to have one mean free path λ, which isn't calculated. Correlations that make electrons heavier are left out.", "These are the figures of the magnetic order that is given, and can change much with that order.", "The remaining notes are on the crystal's structure and ground state.", "r²SCAN puts the magnetic metals Cr, Fe and Co too low in energy beside many of their compounds, so one that has been made can seem unstable, most of all where that element is among its competing phases.", "r²SCAN can give a metal moments that are too large, or that the real one lacks, and can choose the wrong order."], "values": {"plasma_frequency_eV": 1.87, "rms_fermi_velocity_1e5_m_per_s": 3.0, "resistivity_times_mean_free_path_1e-16_ohm_m2": 44.5, "lowest_plasma_frequency_eV": 1.65, "highest_plasma_frequency_eV": 2.25, "resistivity_times_mean_free_path_along_best_axis_1e-16_ohm_m2": 32.5, "resistivity_times_mean_free_path_along_worst_axis_1e-16_ohm_m2": 54.4}, "structure": {"cell": {"a": 5.153, "c": 7.902}, "sites": [["La", "1a", 0, 0, 0], ["Co", "6i", 0.5, 0, 0.2543], ["Ge", "2c", "1/3", "2/3", 0], ["Ge", "2d", "1/3", "2/3", 0.5], ["Ge", "2e", 0, 0, 0.3498]], "relaxed_in": "r²SCAN", "starting_structure": "a guess, made by putting other elements into another crystal's structure, and relaxing or resizing it with learned potentials"}, "ground_state": {"method": "r²SCAN", "program": "dft", "energy_above_hull_meV_per_atom": 157, "magnetic_order": "antiferromagnetic"}, "notes_on_the_results": {"notes": ["The plasma frequency is 1.65 eV in the ab plane and 2.25 along c, with a root mean square of 1.87. On their own k-mesh, these sums have 0.21 states per eV and atom at the Fermi level.", "The resistivity times λ is 54.4 × 10⁻¹⁶ Ω m² in the ab plane and 32.5 along c, with a harmonic mean of 44.5."]}, "run_times": {"this_property": ["r²SCAN single point with band energies, 3 runs (13 atoms, 480 k-points, spin-polarised): from 29 s (bands at 93 k-points) to 2.9 min (bands at 207 k-points) on 16 vCPUs, summing to 5.8 min.", "BoltzTraP2, band interpolation and Boltzmann transport, 2 runs (13 atoms, 14 bands): 4 s (93 irreducible k-points) and 5 s (207 irreducible k-points) on 4 vCPUs (Intel Xeon).", "Together these used 93 vCPU-minutes."]}}